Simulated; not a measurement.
{"material": "amorphous SiO₂/largely crystalline HfO₂ with an oxide layer of 75% Al and 25% Ag", "family": "dipole layers between amorphous silica and largely crystalline hafnia", "design": {"dopant": "Al", "codopant": "Ag", "share": 25}, "added_cations_1e14_per_cm2": {"Ag": 1.81, "Al": 5.44}, "method": "Learned potentials made this structure. NEP89 quenched the two films, and PET-MAD relaxed them, and then, with every mass set to 25 u, melted the middle of the stack at 5000 K, held it at 3200 K for 4.5 ps, cooled it to 1400 K in 9 ps and then to 100 K, and relaxed it. r²SCAN at 500 eV (PAW, Γ point, dipole correction) then relaxed it for up to 12 steps, towards 0.12 eV/Å. Atoms tagged 0 stayed where the potentials put them, and those tagged 2 moved as one body. The undoped stacks' and crystalline oxides' values were calculated beforehand in the DFT code, with the same PAW files. A threshold shift is the vacuum step of a blank, which is the same stack with a layer of HfO₂, less this stack's.", "check_against_measurements": "This method missed its check: for six elements, differences between mean shifts were 0.32 V off, where 0.25 was allowed and predicting no change gives 0.44. That supports a large change's direction, and not its size. The other quantities are unchecked. No measured shift was compared for Ag. Measured with Al alone, in other stacks: +40 mV for each 10¹⁴/cm² (Suarez-Segovia et al., IEEE Electron Device Letters), and +0.12 V for 0.56 nm of its oxide (Zheng et al., IEEE Transactions on Electron Devices, 2022).", "limits": "There is no silicon channel, gate metal or fixed charge, and the layer was put at the interface by hand. The potentials have no explicit long-range electrostatics. PET-MAD's energies favour large dipoles more than r²SCAN's do, so it probably exaggerates differences between layers. The slab's free faces can set its gap. The melt's height is fixed by an assumed volume for each oxide, which the added thickness mostly repeats.", "note": "This is one small glass. Its step scatters from glass to glass by 0.6 to 1.2 V, depending on the layer, so only the mean of many is a prediction. A state's shares are as the DFT code divides it among the atoms, and another division would give other shares.", "zero_of_the_shifts": "The blank only adds HfO₂ to HfO₂, which should shift nothing, yet its vacuum step lies 0.26 ± 0.05 V from that of the stack with no layer, for an unknown cause. So the zero of these shifts is unsure by about that much, and those from the blank were mostly more negative than the measured ones.", "threshold_shift_of_all_cells_V": {"mean": -0.353, "standard_error": 0.078, "cells": 125, "mean_from_the_stack_with_no_layer": -0.095}, "r2SCAN": {"vacuum_step_hafnia_less_silica_eV": 1.136, "slab_gap_eV": 1.784, "highest_filled_state_shares": {"O": 0.94, "Si": 0.0, "Hf": 0.04, "Al": 0.02, "Ag": 0.0}, "lowest_empty_state_shares": {"O": 0.45, "Si": 0.09, "Hf": 0.0, "Al": 0.0, "Ag": 0.46}, "threshold_shift_V": -1.904, "largest_force_left_eV_per_angstrom": 0.084, "dopants": {"Ag": {"effective_coordination_number": 4.92, "oxygen_bond_angstrom": 2.414, "share_of_its_oxygens_on_Si": 1.0, "share_of_its_oxygens_on_Hf": 0.0}, "Al": {"effective_coordination_number": 4.09, "oxygen_bond_angstrom": 1.787, "share_of_its_oxygens_on_Si": 0.3, "share_of_its_oxygens_on_Hf": 0.7}}, "Si_O_Si_bridges": 42, "oxygens_on_one_Si": 12, "O_O_bonds": 0}, "structure_from_the_learned_potentials": {"cell_angstrom": [10.5, 10.5, 29.0], "elements": "O Si Si O O Si Si O O Si O O O O O O Si Si O O O O O Si O O O O O Si O O Si Si Si O O O O O Si O Si O O Si O Si O O O O O O Si Si Si O Si O Si O O O O O Si Si Si O O O O O Hf O O O O O Hf O Hf O Hf O O O O Hf O O O O O Hf O Hf Hf O Hf O O Hf Hf O O O O Hf O O Hf O O Hf Hf O Hf Hf O Hf Hf O O O Hf O O O O Hf O Hf O O Hf Hf O O O O O O Al O O O Al Ag O O O O Ag Al Al Al O O O Al", "tags": "100010010110110111110011000011111010011100101100100110011100101100100111222212212121221211222221122221211212112212211212111111212112211222111111111111111111111111", "positions_angstrom": [[1.168, 2.761, 11.297], [0.858, 0.258, 6.809], [0.683, 7.931, 6.462], [0.767, 7.976, 8.092], [9.909, 3.616, 13.511], [5.648, 7.048, 6.716], [1.409, 3.101, 6.874], [2.91, 8.138, 12.688], [6.904, 7.275, 5.664], [3.907, 1.316, 11.559], [7.916, 8.948, 14.962], [8.52, 2.298, 8.337], [4.679, 10.499, 11.002], [6.82, 10.293, 12.358], [2.857, 6.079, 8.181], [4.896, 2.332, 12.302], [1.582, 8.199, 13.717], [6.305, 0.018, 10.889], [8.595, 7.981, 11.375], [2.223, 9.046, 10.16], [10.346, 3.455, 6.616], [1.143, 9.414, 5.928], [2.617, 0.995, 12.448], [7.085, 7.615, 15.42], [4.306, 6.373, 6.06], [8.108, 4.556, 7.115], [7.948, 8.412, 7.748], [8.141, 2.042, 5.864], [6.662, 6.833, 14.037], [7.768, 2.626, 9.786], [9.288, 5.463, 11.712], [2.893, 4.399, 10.16], [2.623, 7.796, 11.165], [8.178, 8.204, 6.128], [6.38, 5.672, 13.011], [1.36, 10.481, 8.332], [1.685, 6.778, 5.934], [3.351, 1.887, 10.093], [6.52, 9.348, 9.766], [0.478, 8.155, 12.462], [8.206, 0.493, 6.417], [6.148, 6.028, 7.864], [8.898, 4.056, 12.404], [6.993, 0.261, 7.512], [2.691, 3.492, 13.416], [9.846, 8.97, 11.682], [1.627, 2.932, 8.462], [8.802, 3.104, 6.94], [10.172, 9.447, 10.139], [5.395, 8.51, 7.445], [6.852, 3.969, 9.366], [8.582, 3.034, 11.124], [1.552, 6.632, 10.579], [9.749, 0.4, 6.932], [2.838, 5.842, 6.587], [2.138, 2.964, 10.008], [8.282, 6.472, 10.958], [6.782, 6.145, 11.493], [6.639, 9.308, 8.181], [1.596, 1.596, 6.241], [1.732, 2.345, 12.86], [2.412, 4.269, 6.302], [4.906, 5.086, 12.964], [6.826, 1.382, 10.16], [9.667, 7.594, 5.938], [8.064, 9.692, 5.423], [2.794, 5.948, 9.772], [0.899, 9.18, 9.183], [7.376, 5.182, 8.433], [8.319, 6.119, 9.358], [0.876, 1.78, 14.109], [3.893, 6.976, 10.442], [4.516, 6.508, 21.766], [4.186, 8.257, 23.577], [3.038, 10.008, 23.151], [6.995, 4.758, 23.531], [2.995, 4.985, 19.561], [9.44, 8.261, 23.574], [7.038, 10.011, 21.571], [0.43, 1.364, 19.918], [0.374, 1.258, 22.044], [1.511, 6.912, 14.619], [5.631, 4.757, 22.052], [0.594, 4.931, 19.88], [3.041, 3.007, 23.148], [1.743, 4.763, 23.527], [2.896, 1.071, 19.319], [7.044, 6.502, 21.569], [5.416, 2.942, 17.908], [9.965, 0.903, 18.21], [4.514, 3.008, 21.758], [4.512, 10.01, 21.766], [9.765, 6.511, 21.761], [1.742, 1.258, 23.517], [9.439, 4.763, 23.577], [2.178, 9.624, 19.347], [3.059, 5.843, 16.821], [8.294, 6.508, 23.154], [5.629, 1.26, 22.056], [9.437, 1.254, 23.572], [8.292, 3.009, 23.159], [5.865, 1.288, 20.031], [1.788, 3.012, 21.565], [10.146, 2.982, 15.503], [4.15, 4.732, 18.016], [7.044, 3.008, 21.573], [6.102, 8.314, 19.726], [9.764, 3.012, 21.769], [2.878, 3.114, 17.812], [1.536, 3.158, 19.304], [9.758, 10.008, 21.756], [6.998, 8.258, 23.523], [9.242, 5.491, 17.302], [1.788, 10.005, 21.564], [1.793, 6.507, 21.564], [6.809, 3.003, 19.328], [6.997, 6.316, 19.444], [4.183, 1.262, 23.577], [3.969, 1.26, 17.649], [3.041, 6.507, 23.152], [0.352, 4.783, 16.051], [7.053, 10.238, 19.376], [4.847, 8.337, 17.929], [0.065, 2.89, 17.84], [8.395, 3.852, 16.058], [9.53, 10.274, 12.541], [0.379, 4.762, 22.05], [8.829, 9.594, 18.668], [1.745, 8.26, 23.521], [8.103, 1.523, 18.767], [3.134, 7.77, 19.313], [8.292, 10.007, 23.153], [6.995, 1.262, 23.532], [8.092, 0.0, 13.834], [8.75, 6.993, 18.765], [4.185, 4.754, 23.572], [0.378, 8.262, 22.046], [5.627, 8.259, 22.052], [0.35, 6.931, 17.404], [7.996, 4.596, 18.7], [5.532, 6.334, 18.091], [5.764, 10.244, 17.896], [0.663, 8.015, 19.937], [0.685, 9.708, 18.052], [7.166, 3.284, 14.925], [8.075, 6.601, 16.194], [7.447, 4.345, 13.287], [5.467, 3.303, 14.976], [1.479, 6.182, 16.18], [3.813, 10.144, 8.76], [1.461, 9.528, 14.55], [2.911, 1.127, 16.025], [5.789, 4.692, 20.002], [5.759, 8.087, 16.175], [5.132, 4.242, 10.768], [4.417, 3.511, 13.625], [1.903, 6.429, 19.779], [1.448, 0.54, 15.334], [8.034, 1.794, 14.582], [10.381, 0.982, 16.17], [3.377, 9.668, 17.706], [10.071, 8.231, 18.5]]}, "structure_after_r2SCAN": {"cell_angstrom": [10.5, 10.5, 29.0], "elements": "O Si Si O O Si Si O O Si O O O O O O Si Si O O O O O Si O O O O O Si O O Si Si Si O O O O O Si O Si O O Si O Si O O O O O O Si Si Si O Si O Si O O O O O Si Si Si O O O O O Hf O O O O O Hf O Hf O Hf O O O O Hf O O O O O Hf O Hf Hf O Hf O O Hf Hf O O O O Hf O O Hf O O Hf Hf O Hf Hf O Hf Hf O O O Hf O O O O Hf O Hf O O Hf Hf O O O O O O Al O O O Al Ag O O O O Ag Al Al Al O O O Al", "tags": "100010010110110111110011000011111010011100101100100110011100101100100111222212212121221211222221122221211212112212211212111111212112211222111111111111111111111111", "positions_angstrom": [[1.081, 2.693, 11.217], [0.858, 0.258, 6.809], [0.683, 7.931, 6.462], [0.767, 7.976, 8.092], [9.734, 3.683, 13.438], [5.648, 7.048, 6.716], [1.409, 3.101, 6.874], [2.723, 7.886, 12.735], [6.904, 7.275, 5.664], [3.819, 1.258, 11.606], [7.578, 8.893, 14.978], [8.52, 2.298, 8.337], [4.687, 10.482, 11.131], [6.944, 10.281, 12.37], [2.857, 6.079, 8.181], [4.708, 2.376, 12.319], [1.287, 7.929, 13.589], [6.319, 0.019, 10.965], [8.441, 8.034, 11.236], [2.16, 8.974, 10.205], [10.346, 3.455, 6.616], [1.143, 9.414, 5.928], [2.496, 0.937, 12.446], [6.764, 7.495, 15.252], [4.306, 6.373, 6.06], [8.108, 4.556, 7.115], [7.948, 8.412, 7.748], [8.141, 2.042, 5.864], [6.511, 6.88, 13.741], [7.743, 2.61, 9.771], [9.118, 5.533, 11.705], [2.924, 4.317, 10.131], [2.45, 7.662, 11.183], [8.178, 8.204, 6.128], [6.162, 5.696, 12.775], [1.36, 10.481, 8.332], [1.685, 6.778, 5.934], [3.292, 1.777, 10.099], [6.449, 9.392, 9.753], [0.379, 8.009, 12.182], [8.206, 0.493, 6.417], [6.148, 6.028, 7.864], [8.724, 4.105, 12.342], [6.993, 0.261, 7.512], [2.425, 3.463, 13.379], [9.73, 8.955, 11.576], [1.627, 2.932, 8.462], [8.802, 3.104, 6.94], [10.114, 9.482, 10.061], [5.395, 8.51, 7.445], [6.852, 3.969, 9.366], [8.575, 3.054, 11.068], [1.471, 6.48, 10.494], [9.749, 0.4, 6.932], [2.838, 5.842, 6.587], [2.12, 2.901, 9.998], [8.157, 6.511, 10.876], [6.623, 6.142, 11.261], [6.639, 9.308, 8.181], [1.596, 1.596, 6.241], [1.55, 2.266, 12.8], [2.412, 4.269, 6.302], [4.678, 5.127, 12.724], [6.772, 1.396, 10.168], [9.667, 7.594, 5.938], [8.064, 9.692, 5.423], [2.786, 5.872, 9.765], [0.899, 9.18, 9.183], [7.376, 5.182, 8.433], [8.344, 6.128, 9.294], [0.553, 1.656, 13.904], [3.799, 6.938, 10.473], [3.758, 6.178, 21.35], [3.427, 7.928, 23.161], [2.279, 9.678, 22.735], [6.236, 4.428, 23.114], [2.275, 4.65, 19.226], [8.68, 7.931, 23.158], [6.279, 9.682, 21.155], [-0.333, 1.048, 19.518], [-0.385, 0.928, 21.628], [1.021, 6.615, 14.4], [4.872, 4.427, 21.636], [-0.167, 4.61, 19.318], [2.282, 2.678, 22.732], [0.984, 4.434, 23.111], [2.178, 0.809, 18.988], [6.285, 6.172, 21.153], [4.843, 2.635, 17.533], [9.29, 0.545, 17.83], [3.755, 2.678, 21.342], [3.753, 9.681, 21.35], [9.006, 6.182, 21.345], [0.983, 0.928, 23.101], [8.68, 4.434, 23.161], [1.513, 9.3, 19.006], [2.605, 5.761, 16.623], [7.535, 6.178, 22.738], [4.87, 0.93, 21.64], [8.678, 0.924, 23.156], [7.533, 2.679, 22.743], [5.135, 0.964, 19.591], [1.03, 2.682, 21.148], [9.721, 2.791, 15.3], [3.595, 4.436, 17.78], [6.285, 2.679, 21.157], [5.408, 7.999, 19.293], [9.006, 2.682, 21.353], [2.341, 2.837, 17.486], [0.963, 2.811, 18.923], [8.999, 9.678, 21.34], [6.238, 7.928, 23.107], [8.804, 5.212, 17.212], [1.03, 9.675, 21.148], [1.034, 6.178, 21.148], [6.188, 2.682, 18.972], [6.368, 6.007, 19.076], [3.424, 0.933, 23.16], [3.416, 0.942, 17.414], [2.282, 6.177, 22.736], [-0.034, 4.52, 15.995], [6.355, 9.912, 18.968], [4.18, 7.96, 17.507], [-0.387, 2.384, 17.346], [8.019, 3.72, 15.901], [9.52, 10.164, 12.568], [-0.38, 4.432, 21.634], [8.143, 9.277, 18.237], [0.986, 7.93, 23.105], [7.44, 1.198, 18.368], [2.45, 7.448, 18.986], [7.533, 9.678, 22.737], [6.236, 0.932, 23.116], [8.185, -0.046, 14.001], [8.16, 6.715, 18.538], [3.426, 4.424, 23.155], [-0.381, 7.932, 21.63], [4.868, 7.93, 21.636], [-0.134, 6.7, 17.202], [7.398, 4.29, 18.462], [4.979, 6.014, 17.685], [5.112, 9.932, 17.474], [-0.017, 7.773, 19.572], [0.04, 9.432, 17.658], [6.822, 3.281, 14.72], [7.699, 6.408, 15.997], [7.202, 4.345, 13.094], [5.156, 3.493, 14.875], [0.997, 5.957, 15.998], [3.848, 10.027, 8.911], [1.067, 9.237, 14.418], [2.391, 0.874, 15.765], [5.046, 4.371, 19.558], [5.322, 7.812, 15.867], [5.123, 3.988, 10.684], [4.136, 3.636, 13.522], [1.189, 6.121, 19.352], [0.953, 0.29, 15.063], [7.712, 1.84, 14.285], [9.665, 0.548, 15.594], [2.746, 9.371, 17.415], [9.416, 7.978, 18.146]]}, "run_times": ["melt and quench of 2 cells with the learned potential PET-MAD, 64 runs (162 atoms): 2,179 to 6,500 s each on 4 vCPUs (AMD EPYC, Intel Xeon).", "r²SCAN relaxation, 127 runs (162 atoms): 92 to 948 s each on 16 vCPUs (AMD EPYC, Intel Xeon).", "HSE06 single point, 4 runs (162 atoms): 328 to 1,134 s each on 16 vCPUs (AMD EPYC, Intel Xeon)."]}